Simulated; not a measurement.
{"material": "amorphous Ho₀.₆Al₀.₄O₁.₅ on 3C-SiC", "family": "amorphous insulators on silicon, germanium and other cubic channels", "design": {"channel": "3C-SiC", "host": "Ho", "guest": "Al", "share": 0.4, "nitrogen": 0}, "what": "one periodic stack of amorphous Ho₀.₆Al₀.₄O₁.₅ and 3C-SiC(001), with two interfaces", "formula": "Al14Ho20C60O71Si70", "method": "A stack is periodic, with two abrupt interfaces on 3C-SiC(001), and has no native oxide, interlayer, hydrogen or fixed charge. Both of the channel's faces end in Si. The insulator has just enough extra anions to take the electrons of the faces' cut bonds. The insulator was melted and quenched between the faces by the learned potential PET-MAD, with every mass set to 25 u, under restraints that keep the channel whole, its back bonds free of anions, the anions apart and the film unpolarised. Then r²SCAN relaxed it for up to about eight steps at one k-point, with the channel's inner planes held, and lined up the two sides by the potentials at their atoms. The insulator's edges are medians over 6 cells of the glass alone, which PET-MAD quenched and r²SCAN relaxed. They are from PBE0 with 1/ε∞ of exact exchange, in one snapshot of PET-MAD's zero-point and 300 K vibrations. The channel's edges are HSE06's at r²SCAN's lattice, with the valence edge raised as spin–orbit coupling raises r²SCAN's. The code is our DFT code, but for the channel's lattice and spin–orbit shift and the glass's ε∞, which are VASP's.", "check_against_measurements": {"summary": "This method failed its check, against internal photoemission from one group on 12 channels and photoemission from seven groups on silicon. Between channels, a change in the insulator's conduction edge over the channel's valence edge was 0.68 eV off (root mean square), where 0.5 was allowed and predicting no change gives 0.70. A change of insulator was 0.69 eV off for electrons, against 0.64, and 0.87 for holes, against 0.92. Without silica, both were about twice as far off as predicting no change. Against internal photoemission, the conduction edges of insulators other than silica lay 0.5 eV too low on silicon, on average, and 0.5 eV too high on germanium. Barriers for holes were 0.7 eV too high on average, and Al₂O₃'s and HfO₂'s on silicon 0.9 to 2.3 eV too high. Nine of the alloy channels weren't compared, SiGe among them. The channel's gap, which the barrier for electrons subtracts, is unchecked, as are the density, the permittivity and the bonds.", "properties": {}}, "known_limit": "Where our DFT code holds a lanthanide's 4f shell in the core, it uses pslibrary's PAW files with an added f projector. That projector was set by agreement with VASP, so a repeat in VASP isn't wholly independent.", "caveats": ["The potential feels no long-range field, and it sets where the ions near the interface end up, and so the interface's dipole. Melting eight pairs again in r²SCAN moved their mean barriers by up to 0.7 eV, and the standard errors leave that out.", "A stack has a gap if r²SCAN gives it over 0.3 eV at its one k-point. The others are averaged in, and the mean is unsound if they are the majority.", "The learned potential treated Ho as Y. DFT has Ho with its 4f shell in the core, so the edges leave out any 4f levels.", "By our own rule, a cell is partly crystallised if its cations' strongest Bragg peak is over half a perfect crystal's. Glassy ones have 0.15 to 0.4 of it, and some lie between.", "The hybrid's gaps of these glasses can miss those of real films by about 2 eV either way. Silica's is 9.9 eV against a measured 8.9 (Afanas'ev and Stesmans, 2000)."], "this_stack": {"electron_barrier_ev": 2.658, "hole_barrier_ev": 1.261, "r2scan_gap_at_one_k_point_ev": 2.427}, "mean_of_all_stacks": {"electron_barrier_ev": 2.908, "hole_barrier_ev": 1.012, "percent_with_a_gap": 100.0}, "partly_crystallised": false, "strongest_bragg_peak_of_the_cations": 0.311, "mean_atom_of_the_channel_faces": {"bonds_to_insulator_anions": 2.1, "bonds_to_insulator_cations": 0.0, "bonds_along_the_face": 0.0, "share_with_under_four_bonds": 0.0}, "largest_force_left_ev_angstrom": 0.096, "quench_ps": 14.1, "structure_from_learned_potential": {"lattice_angstrom": [[8.708, 4.354, 0.0], [-4.354, 8.708, 0.0], [0.0, 0.0, 29.157]], "sites_fractional": [["Si", 0.028, 0.0024, 0.451], ["Si", 0.3077, 0.107, 0.443], ["Si", 0.2152, 0.409, 0.4431], ["Si", 0.4908, 0.4994, 0.4439], ["Si", 0.3831, 0.7991, 0.4432], ["Si", 0.6715, 0.8815, 0.4574], ["Si", 0.5853, 0.1937, 0.4465], ["Si", 0.9229, 0.3086, 0.4588], ["Si", 0.7976, 0.5958, 0.4603], ["Si", 0.1072, 0.7053, 0.4424], ["C", 0.2543, 0.2546, 0.408], ["C", 0.3473, 0.953, 0.4078], ["C", 0.4442, 0.6508, 0.4085], ["C", 0.5476, 0.3476, 0.4098], ["C", 0.6466, 0.0407, 0.4144], ["C", 0.744, 0.7455, 0.417], ["C", 0.8503, 0.4482, 0.4185], ["C", 0.9533, 0.1518, 0.4176], ["C", 0.0536, 0.8577, 0.4094], ["C", 0.1546, 0.5538, 0.4079], ["Si", 0.0987, 0.2011, 0.3739], ["Si", 0.1991, 0.9023, 0.3711], ["Si", 0.3, 0.6008, 0.3706], ["Si", 0.4023, 0.3006, 0.371], ["Si", 0.502, 0.998, 0.3728], ["Si", 0.6014, 0.6996, 0.3744], ["Si", 0.7036, 0.3992, 0.3756], ["Si", 0.8006, 0.0982, 0.3771], ["Si", 0.8954, 0.8014, 0.3759], ["Si", 0.997, 0.4998, 0.3749], ["C", 0.15, 0.05, 0.336], ["C", 0.45, 0.15, 0.336], ["C", 0.35, 0.45, 0.336], ["C", 0.65, 0.55, 0.336], ["C", 0.55, 0.85, 0.336], ["C", 0.85, 0.95, 0.336], ["C", 0.75, 0.25, 0.336], ["C", 0.05, 0.35, 0.336], ["C", 0.95, 0.65, 0.336], ["C", 0.25, 0.75, 0.336], ["Si", 0.0, 0.0, 0.2987], ["Si", 0.3, 0.1, 0.2987], ["Si", 0.2, 0.4, 0.2987], ["Si", 0.5, 0.5, 0.2987], ["Si", 0.4, 0.8, 0.2987], ["Si", 0.7, 0.9, 0.2987], ["Si", 0.6, 0.2, 0.2987], ["Si", 0.9, 0.3, 0.2987], ["Si", 0.8, 0.6, 0.2987], ["Si", 0.1, 0.7, 0.2987], ["C", 0.25, 0.25, 0.2613], ["C", 0.35, 0.95, 0.2613], ["C", 0.45, 0.65, 0.2613], ["C", 0.55, 0.35, 0.2613], ["C", 0.65, 0.05, 0.2613], ["C", 0.75, 0.75, 0.2613], ["C", 0.85, 0.45, 0.2613], ["C", 0.95, 0.15, 0.2613], ["C", 0.05, 0.85, 0.2613], ["C", 0.15, 0.55, 0.2613], ["Si", 0.1, 0.2, 0.224], ["Si", 0.2, 0.9, 0.224], ["Si", 0.3, 0.6, 0.224], ["Si", 0.4, 0.3, 0.224], ["Si", 0.5, 1.0, 0.224], ["Si", 0.6, 0.7, 0.224], ["Si", 0.7, 0.4, 0.224], ["Si", 0.8, 0.1, 0.224], ["Si", 0.9, 0.8, 0.224], ["Si", 1.0, 0.5, 0.224], ["C", 0.15, 0.05, 0.1867], ["C", 0.45, 0.15, 0.1867], ["C", 0.35, 0.45, 0.1867], ["C", 0.65, 0.55, 0.1867], ["C", 0.55, 0.85, 0.1867], ["C", 0.85, 0.95, 0.1867], ["C", 0.75, 0.25, 0.1867], ["C", 0.05, 0.35, 0.1867], ["C", 0.95, 0.65, 0.1867], ["C", 0.25, 0.75, 0.1867], ["Si", 0.0, 0.0, 0.1493], ["Si", 0.3, 0.1, 0.1493], ["Si", 0.2, 0.4, 0.1493], ["Si", 0.5, 0.5, 0.1493], ["Si", 0.4, 0.8, 0.1493], ["Si", 0.7, 0.9, 0.1493], ["Si", 0.6, 0.2, 0.1493], ["Si", 0.9, 0.3, 0.1493], ["Si", 0.8, 0.6, 0.1493], ["Si", 0.1, 0.7, 0.1493], ["C", 0.25, 0.25, 0.112], ["C", 0.35, 0.95, 0.112], ["C", 0.45, 0.65, 0.112], ["C", 0.55, 0.35, 0.112], ["C", 0.65, 0.05, 0.112], ["C", 0.75, 0.75, 0.112], ["C", 0.85, 0.45, 0.112], ["C", 0.95, 0.15, 0.112], ["C", 0.05, 0.85, 0.112], ["C", 0.15, 0.55, 0.112], ["Si", 0.0975, 0.1964, 0.0729], ["Si", 0.1989, 0.9035, 0.0738], ["Si", 0.2996, 0.6017, 0.0781], ["Si", 0.3999, 0.2989, 0.075], ["Si", 0.5011, 0.0036, 0.0737], ["Si", 0.6009, 0.701, 0.0772], ["Si", 0.699, 0.3986, 0.0759], ["Si", 0.7989, 0.0998, 0.0708], ["Si", 0.899, 0.8034, 0.0742], ["Si", 0.9984, 0.4998, 0.0784], ["C", 0.1487, 0.0476, 0.0308], ["C", 0.4499, 0.1546, 0.0331], ["C", 0.3479, 0.455, 0.0415], ["C", 0.6496, 0.5503, 0.0407], ["C", 0.5533, 0.8477, 0.0397], ["C", 0.8478, 0.9495, 0.0293], ["C", 0.7445, 0.256, 0.0337], ["C", 0.0417, 0.3553, 0.041], ["C", 0.9505, 0.6457, 0.0417], ["C", 0.2504, 0.747, 0.0406], ["Si", 0.0115, 0.9703, 0.9892], ["Si", 0.3008, 0.1099, 0.9925], ["Si", 0.1927, 0.4108, 0.0088], ["Si", 0.4936, 0.5145, 0.0067], ["Si", 0.4013, 0.7948, 0.0065], ["Si", 0.6944, 0.8706, 0.9967], ["Si", 0.5893, 0.2284, 0.995], ["Si", 0.8965, 0.32, 0.0007], ["Si", 0.8028, 0.5963, 0.0067], ["Si", 0.1035, 0.6842, 0.0066], ["O", 0.1331, 0.0667, 0.8528], ["O", 0.7006, 0.3945, 0.8886], ["O", 0.97, 0.4445, 0.6033], ["O", 0.3629, 0.9306, 0.9765], ["O", 0.1886, 0.6706, 0.6255], ["O", 0.2334, 0.6657, 0.7733], ["O", 0.7563, 0.6393, 0.7413], ["O", 0.7045, 0.2275, 0.4818], ["O", 0.1264, 0.5774, 0.5412], ["Ho", 0.7782, 0.1953, 0.8575], ["O", 0.328, 0.9571, 0.7915], ["Ho", 0.6197, 0.5777, 0.5589], ["O", 0.4791, 0.0464, 0.7233], ["O", 0.4657, 0.5734, 0.8872], ["O", 0.0528, 0.808, 0.9755], ["Ho", 0.7723, 0.9822, 0.6149], ["Ho", 0.5518, 0.9788, 0.8028], ["O", 0.3704, 0.4652, 0.5986], ["Ho", 0.4091, 0.2451, 0.5732], ["O", 0.2289, 0.2756, 0.9803], ["O", 0.5329, 0.3826, 0.9745], ["Al", 0.4655, 0.3163, 0.7806], ["O", 0.5059, 0.8536, 0.4763], ["O", 0.92, 0.36, 0.694], ["Ho", 0.0856, 0.8361, 0.6602], ["Al", 0.0481, 0.412, 0.5476], ["O", 0.1762, 0.0663, 0.4747], ["Al", 0.7729, 0.7744, 0.7809], ["O", 0.5967, 0.3066, 0.738], ["Al", 0.8575, 0.4725, 0.8984], ["Ho", 0.7926, 0.3412, 0.6316], ["O", 0.2605, 0.944, 0.6926], ["Al", 0.2709, 0.059, 0.7435], ["O", 0.9067, 0.302, 0.5165], ["O", 0.9674, 0.6707, 0.469], ["Ho", 0.4802, 0.3502, 0.8936], ["O", 0.6175, 0.9015, 0.9481], ["Ho", 0.6296, 0.7278, 0.8893], ["Ho", 0.9719, 0.8552, 0.8732], ["O", 0.44, 0.1535, 0.4752], ["Ho", 0.1065, 0.4881, 0.6638], ["O", 0.9419, 0.2284, 0.9601], ["O", 0.7561, 0.7245, 0.9761], ["Al", 0.2674, 0.9394, 0.8475], ["O", 0.1494, 0.5457, 0.9777], ["Ho", 0.0878, 0.0848, 0.554], ["Al", 0.4349, 0.8978, 0.6886], ["Al", 0.5603, 0.1844, 0.6942], ["O", 0.244, 0.7563, 0.4721], ["O", 0.6446, 0.3561, 0.5683], ["Al", 0.7399, 0.2193, 0.5416], ["O", 0.9651, 0.3432, 0.8753], ["O", 0.4763, 0.7392, 0.7152], ["O", 0.6211, 0.5142, 0.6493], ["O", 0.4422, 0.9404, 0.8749], ["O", 0.747, 0.7423, 0.5962], ["O", 0.4503, 0.6545, 0.9788], ["Ho", 0.8095, 0.4238, 0.7523], ["O", 0.311, 0.2322, 0.7659], ["O", 0.0181, 0.0103, 0.9355], ["O", 0.8115, 0.5747, 0.5176], ["O", 0.0201, 0.4782, 0.7832], ["Ho", 0.8748, 0.0768, 0.7275], ["Ho", 0.1015, 0.2673, 0.7999], ["O", 0.6147, 0.5501, 0.4762], ["Ho", 0.2859, 0.5833, 0.8436], ["O", 0.735, 0.9413, 0.7612], ["O", 0.3093, 0.039, 0.5709], ["O", 0.1912, 0.7847, 0.8658], ["O", 0.9719, 0.958, 0.5005], ["Al", 0.2729, 0.609, 0.5757], ["O", 0.4216, 0.6965, 0.557], ["O", 0.353, 0.4502, 0.4736], ["O", 0.338, 0.1276, 0.9352], ["Al", 0.0539, 0.6503, 0.7653], ["Al", 0.451, 0.4451, 0.6525], ["O", 0.0369, 0.6566, 0.7049], ["O", 0.1775, 0.2876, 0.5609], ["O", 0.8534, 0.6502, 0.8908], ["O", 0.7778, 0.975, 0.8642], ["O", 0.5975, 0.1562, 0.9447], ["Ho", 0.6871, 0.7196, 0.674], ["O", 0.0839, 0.3685, 0.4737], ["O", 0.5466, 0.8946, 0.641], ["O", 0.0013, 0.9117, 0.5941], ["Ho", 0.482, 0.9096, 0.5599], ["O", 0.4343, 0.4946, 0.7875], ["O", 0.547, 0.2217, 0.8293], ["Ho", 0.1203, 0.2127, 0.9105], ["O", 0.8642, 0.2267, 0.7897], ["O", 0.6106, 0.0929, 0.5633], ["Al", 0.3758, 0.6053, 0.7412], ["O", 0.8651, 0.1658, 0.5858], ["O", 0.0902, 0.0962, 0.7461], ["Al", 0.4799, 0.0097, 0.9291], ["O", 0.8497, 0.469, 0.9724], ["O", 0.7315, 0.8668, 0.5086], ["O", 0.6296, 0.7646, 0.8187], ["O", 0.3322, 0.4949, 0.6948], ["O", 0.9487, 0.7664, 0.7983], ["O", 0.4633, 0.262, 0.6502], ["Ho", 0.9283, 0.7548, 0.5421], ["O", 0.8678, 0.8961, 0.678], ["O", 0.7239, 0.1469, 0.6715], ["O", 0.2597, 0.3623, 0.8651]]}, "structure_after_r2scan": {"lattice_angstrom": [[8.708, 4.354, 0.0], [-4.354, 8.708, 0.0], [0.0, 0.0, 29.157]], "sites_fractional": [["Si", 0.0304, 0.0013, 0.4511], ["Si", 0.3108, 0.107, 0.4428], ["Si", 0.2155, 0.4081, 0.4427], ["Si", 0.4925, 0.4991, 0.4436], ["Si", 0.3858, 0.7988, 0.4431], ["Si", 0.6737, 0.8806, 0.4558], ["Si", 0.5896, 0.1938, 0.4461], ["Si", 0.922, 0.3055, 0.4586], ["Si", 0.7978, 0.5934, 0.4601], ["Si", 0.1082, 0.7041, 0.4425], ["C", 0.2556, 0.2538, 0.4077], ["C", 0.3491, 0.9527, 0.4077], ["C", 0.4455, 0.6505, 0.4082], ["C", 0.5492, 0.3471, 0.4095], ["C", 0.648, 0.0406, 0.4137], ["C", 0.7451, 0.7444, 0.4161], ["C", 0.851, 0.4464, 0.4182], ["C", 0.9544, 0.1498, 0.4175], ["C", 0.0546, 0.8569, 0.4093], ["C", 0.155, 0.553, 0.4077], ["Si", 0.0994, 0.2007, 0.3743], ["Si", 0.1999, 0.9025, 0.3714], ["Si", 0.3005, 0.601, 0.3709], ["Si", 0.4031, 0.3007, 0.3712], ["Si", 0.5028, 0.998, 0.3728], ["Si", 0.602, 0.6995, 0.3744], ["Si", 0.7045, 0.3992, 0.3758], ["Si", 0.8016, 0.0979, 0.3771], ["Si", 0.896, 0.8009, 0.3761], ["Si", 0.9971, 0.4993, 0.3754], ["C", 0.15, 0.05, 0.336], ["C", 0.45, 0.15, 0.336], ["C", 0.35, 0.45, 0.336], ["C", 0.65, 0.55, 0.336], ["C", 0.55, 0.85, 0.336], ["C", 0.85, 0.95, 0.336], ["C", 0.75, 0.25, 0.336], ["C", 0.05, 0.35, 0.336], ["C", 0.95, 0.65, 0.336], ["C", 0.25, 0.75, 0.336], ["Si", 0.0, 0.0, 0.2987], ["Si", 0.3, 0.1, 0.2987], ["Si", 0.2, 0.4, 0.2987], ["Si", 0.5, 0.5, 0.2987], ["Si", 0.4, 0.8, 0.2987], ["Si", 0.7, 0.9, 0.2987], ["Si", 0.6, 0.2, 0.2987], ["Si", 0.9, 0.3, 0.2987], ["Si", 0.8, 0.6, 0.2987], ["Si", 0.1, 0.7, 0.2987], ["C", 0.25, 0.25, 0.2613], ["C", 0.35, 0.95, 0.2613], ["C", 0.45, 0.65, 0.2613], ["C", 0.55, 0.35, 0.2613], ["C", 0.65, 0.05, 0.2613], ["C", 0.75, 0.75, 0.2613], ["C", 0.85, 0.45, 0.2613], ["C", 0.95, 0.15, 0.2613], ["C", 0.05, 0.85, 0.2613], ["C", 0.15, 0.55, 0.2613], ["Si", 0.1, 0.2, 0.224], ["Si", 0.2, 0.9, 0.224], ["Si", 0.3, 0.6, 0.224], ["Si", 0.4, 0.3, 0.224], ["Si", 0.5, 1.0, 0.224], ["Si", 0.6, 0.7, 0.224], ["Si", 0.7, 0.4, 0.224], ["Si", 0.8, 0.1, 0.224], ["Si", 0.9, 0.8, 0.224], ["Si", 1.0, 0.5, 0.224], ["C", 0.15, 0.05, 0.1867], ["C", 0.45, 0.15, 0.1867], ["C", 0.35, 0.45, 0.1867], ["C", 0.65, 0.55, 0.1867], ["C", 0.55, 0.85, 0.1867], ["C", 0.85, 0.95, 0.1867], ["C", 0.75, 0.25, 0.1867], ["C", 0.05, 0.35, 0.1867], ["C", 0.95, 0.65, 0.1867], ["C", 0.25, 0.75, 0.1867], ["Si", 0.0, 0.0, 0.1493], ["Si", 0.3, 0.1, 0.1493], ["Si", 0.2, 0.4, 0.1493], ["Si", 0.5, 0.5, 0.1493], ["Si", 0.4, 0.8, 0.1493], ["Si", 0.7, 0.9, 0.1493], ["Si", 0.6, 0.2, 0.1493], ["Si", 0.9, 0.3, 0.1493], ["Si", 0.8, 0.6, 0.1493], ["Si", 0.1, 0.7, 0.1493], ["C", 0.25, 0.25, 0.112], ["C", 0.35, 0.95, 0.112], ["C", 0.45, 0.65, 0.112], ["C", 0.55, 0.35, 0.112], ["C", 0.65, 0.05, 0.112], ["C", 0.75, 0.75, 0.112], ["C", 0.85, 0.45, 0.112], ["C", 0.95, 0.15, 0.112], ["C", 0.05, 0.85, 0.112], ["C", 0.15, 0.55, 0.112], ["Si", 0.0981, 0.1963, 0.0723], ["Si", 0.1993, 0.903, 0.0729], ["Si", 0.2998, 0.6012, 0.0774], ["Si", 0.4, 0.2987, 0.0745], ["Si", 0.5014, 0.0025, 0.073], ["Si", 0.6014, 0.7005, 0.0766], ["Si", 0.699, 0.3979, 0.0754], ["Si", 0.799, 0.0988, 0.0702], ["Si", 0.8993, 0.8023, 0.0734], ["Si", 0.9989, 0.4991, 0.0779], ["C", 0.1497, 0.0476, 0.0295], ["C", 0.4504, 0.1543, 0.0325], ["C", 0.3483, 0.4544, 0.0405], ["C", 0.6501, 0.549, 0.04], ["C", 0.5538, 0.8465, 0.0385], ["C", 0.848, 0.9483, 0.0282], ["C", 0.745, 0.2554, 0.0332], ["C", 0.0432, 0.3549, 0.0403], ["C", 0.951, 0.6444, 0.0408], ["C", 0.2509, 0.7462, 0.0396], ["Si", 0.0111, 0.972, 0.9869], ["Si", 0.3021, 0.111, 0.9913], ["Si", 0.1934, 0.4106, 0.0072], ["Si", 0.4946, 0.5126, 0.0056], ["Si", 0.4022, 0.7923, 0.0051], ["Si", 0.6958, 0.8683, 0.9952], ["Si", 0.59, 0.2271, 0.994], ["Si", 0.8983, 0.3157, 0.0001], ["Si", 0.804, 0.5933, 0.0057], ["Si", 0.1034, 0.6848, 0.0053], ["O", 0.1447, 0.0668, 0.8508], ["O", 0.7011, 0.3985, 0.8871], ["O", 0.9829, 0.4361, 0.603], ["O", 0.3662, 0.9269, 0.9744], ["O", 0.1993, 0.6608, 0.6247], ["O", 0.2436, 0.6602, 0.7708], ["O", 0.7642, 0.6265, 0.7407], ["O", 0.7117, 0.2263, 0.4808], ["O", 0.1397, 0.5662, 0.5396], ["Ho", 0.784, 0.1984, 0.8556], ["O", 0.3418, 0.9493, 0.7909], ["Ho", 0.6274, 0.5689, 0.5607], ["O", 0.4919, 0.0397, 0.723], ["O", 0.463, 0.5649, 0.8851], ["O", 0.0534, 0.8085, 0.9741], ["Ho", 0.786, 0.9769, 0.6163], ["Ho", 0.5653, 0.9711, 0.8046], ["O", 0.3858, 0.4553, 0.5966], ["Ho", 0.4239, 0.2332, 0.5736], ["O", 0.2306, 0.2772, 0.9776], ["O", 0.5339, 0.3813, 0.9728], ["Al", 0.4762, 0.3097, 0.7794], ["O", 0.5104, 0.8515, 0.4758], ["O", 0.9328, 0.3593, 0.6923], ["Ho", 0.0985, 0.827, 0.6596], ["Al", 0.0608, 0.4028, 0.5475], ["O", 0.1793, 0.066, 0.4741], ["Al", 0.7779, 0.7602, 0.7809], ["O", 0.6095, 0.302, 0.7372], ["Al", 0.8594, 0.4713, 0.899], ["Ho", 0.8061, 0.3334, 0.6311], ["O", 0.2733, 0.9351, 0.6916], ["Al", 0.2834, 0.0501, 0.743], ["O", 0.9125, 0.2959, 0.5164], ["O", 0.9677, 0.6703, 0.4686], ["Ho", 0.482, 0.3439, 0.8921], ["O", 0.6234, 0.8988, 0.9457], ["Ho", 0.6282, 0.712, 0.8903], ["Ho", 0.9721, 0.8494, 0.8714], ["O", 0.4443, 0.1535, 0.4744], ["Ho", 0.1176, 0.4814, 0.6636], ["O", 0.9449, 0.219, 0.9607], ["O", 0.7565, 0.7207, 0.9747], ["Al", 0.2736, 0.9333, 0.8462], ["O", 0.1494, 0.546, 0.9764], ["Ho", 0.1031, 0.0729, 0.5543], ["Al", 0.4484, 0.8906, 0.6891], ["Al", 0.5759, 0.1765, 0.6944], ["O", 0.2461, 0.7555, 0.4712], ["O", 0.6555, 0.3476, 0.5679], ["Al", 0.7512, 0.2119, 0.5413], ["O", 0.9664, 0.3411, 0.8763], ["O", 0.49, 0.7293, 0.7138], ["O", 0.634, 0.5121, 0.646], ["O", 0.4468, 0.9336, 0.8741], ["O", 0.7505, 0.7436, 0.5941], ["O", 0.4524, 0.6524, 0.977], ["Ho", 0.8262, 0.414, 0.7512], ["O", 0.3218, 0.2248, 0.7643], ["O", 0.0198, 0.0059, 0.9321], ["O", 0.8129, 0.5734, 0.5173], ["O", 0.035, 0.4697, 0.7814], ["Ho", 0.8843, 0.0598, 0.7293], ["Ho", 0.1156, 0.256, 0.7988], ["O", 0.6173, 0.5481, 0.4756], ["Ho", 0.2868, 0.5742, 0.8411], ["O", 0.7378, 0.924, 0.7588], ["O", 0.3242, 0.0279, 0.5698], ["O", 0.1908, 0.7794, 0.8621], ["O", 0.9795, 0.9554, 0.5012], ["Al", 0.2838, 0.5995, 0.5748], ["O", 0.4323, 0.6887, 0.5563], ["O", 0.3541, 0.4495, 0.4723], ["O", 0.3388, 0.1244, 0.9336], ["Al", 0.0638, 0.6435, 0.7639], ["Al", 0.4656, 0.4375, 0.6511], ["O", 0.0457, 0.6502, 0.7034], ["O", 0.1894, 0.2762, 0.5599], ["O", 0.8556, 0.6488, 0.8899], ["O", 0.7873, 0.9806, 0.8584], ["O", 0.5974, 0.154, 0.9438], ["Ho", 0.6988, 0.714, 0.6745], ["O", 0.084, 0.3663, 0.4726], ["O", 0.5597, 0.8894, 0.6411], ["O", 0.0108, 0.9031, 0.594], ["Ho", 0.4985, 0.8992, 0.5624], ["O", 0.4403, 0.4867, 0.7867], ["O", 0.5566, 0.2172, 0.8284], ["Ho", 0.122, 0.2073, 0.9094], ["O", 0.8765, 0.2188, 0.7887], ["O", 0.6231, 0.0849, 0.5623], ["Al", 0.3868, 0.5968, 0.7399], ["O", 0.8771, 0.1585, 0.5859], ["O", 0.1016, 0.0863, 0.7453], ["Al", 0.482, 0.005, 0.9284], ["O", 0.8509, 0.4648, 0.9711], ["O", 0.7404, 0.8664, 0.5058], ["O", 0.6393, 0.7563, 0.8207], ["O", 0.345, 0.4867, 0.6929], ["O", 0.9552, 0.7573, 0.7971], ["O", 0.483, 0.2544, 0.6491], ["Ho", 0.9254, 0.7567, 0.5406], ["O", 0.8812, 0.8862, 0.6776], ["O", 0.7415, 0.139, 0.6726], ["O", 0.2625, 0.3545, 0.8625]]}, "definitions": "The barrier for holes is the channel's valence edge less the insulator's, and that for electrons is the insulator's conduction edge less the channel's. By our own rule, the glass's valence edge passes over one filled level for every 20 anions, which in oxides usually puts it 0.2 to 0.7 eV under the highest, and with nitrogen can put it further. Its conduction edge passes over up to as many empty levels that are spread over fewer than ten atoms.", "run_times": ["r²SCAN and HSE06 on the channel's crystal in our DFT code (8 atoms): 9 s on 16 vCPUs (AMD EPYC).", "melt, quench and vibrations of the glass with PET-MAD, 6 runs (105 atoms): 2,509 to 5,559 s each on 4 vCPUs (AMD EPYC).", "r²SCAN relaxation of the glass in our DFT code, 6 runs (105 atoms): 148 to 268 s each on 16 vCPUs (AMD EPYC, Intel Xeon).", "levels of the glass in our DFT code, once with HSE06 and twice with dielectric-dependent PBE0, 6 runs (105 atoms): 164 to 646 s each on 16 vCPUs (AMD EPYC, Intel Xeon).", "melt and quench of the insulator on the channel with PET-MAD, 10 runs (235 atoms): 558 to 3,200 s each on 16 vCPUs (AMD EPYC, Intel Xeon).", "r²SCAN relaxation of the stack in our DFT code, 10 runs (235 atoms): 97 to 312 s each on 16 vCPUs (AMD EPYC, Intel Xeon)."]}